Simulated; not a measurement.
{"formula": "Nd2ReC2", "space_group": "Pnma", "property": "relaxed structure and formation energy", "method": {"name": "r²SCAN", "program": "our DFT code", "known_error": "On compounds of trivalent lanthanides with 4f in the core in our tests, it missed measured volumes by 1.5% and five formation enthalpies by 0.1 eV per atom on average. Its competing phases and elements may have used any of our builds. Put on one zero, their energies agreed within 0.13 meV per atom in nine of ten, but about one magnetic run in fifty ended in another state."}, "notes": ["A learned potential took the relaxation's first steps, and DFT finished it. No distortion of lower symmetry was looked for, except any that an order of spins or orbitals brings, so the crystal may be unstable against one.", "The values with spin–orbit coupling rest on a further run, with no atom moved. All the others leave it out. In our tests on six compounds, our DFT code and VASP differed by 0.01 eV per atom on average in the coupling's effect on the formation energy. The coupling's change in the states at the Fermi level is from a coarse mesh of k-points, which in our tests left it up to 0.06 per eV per atom off.", "The hull is built from a list of measured and predicted phases of these elements, in the same method. Most of those were relaxed by a learned potential and then loosely by DFT, which in a few left the potential's cell as it was.", "The states at the Fermi level are averaged over about 0.1 eV.", "A label such as Nd1 counts that element's sites, in the structure's order.", "The formation energy is relative to double hcp Nd, hcp Re and graphite.", "Our list of phases has no other structure of this formula, so none was compared.", "Nd is calculated as trivalent, with its 4f electrons held in the core, so their moment and levels are left out. Its PAW file is pslibrary's, regenerated with an added f projector that was set by agreement with VASP.", "Holding 4f in the core leaves false steps in formation energy from one lanthanide to the next. The energy above the hull mostly cancels these steps. A frozen 4f shell overstates the lanthanides' contraction.", "Its values with spin–orbit coupling are our DFT code's without it, plus the changes that VASP finds in r²SCAN, since our DFT code can't add it with our PAW files that hold 4f electrons in the core."], "values": {"formation_energy_eV_per_atom": -0.402, "energy_above_hull_meV_per_atom": 0, "band_gap_eV": 0.0, "states_at_fermi_level_per_eV_per_atom": 0.38, "unenhanced_sommerfeld_coefficient_mJ_per_K2_per_mol_of_atoms": 0.9, "density_g_per_cm3": 9.03, "volume_Å3_per_atom": 18.34, "magnetic_order_without_4f_moments": "none", "formation_energy_with_spin_orbit_eV_per_atom": -0.388, "band_gap_with_spin_orbit_eV": 0.0, "states_at_fermi_level_with_spin_orbit_per_eV_per_atom": 0.37, "dimensions_of_bonding": 3, "is_polar": false, "nearest_neighbours_Å": {"Re–C": 1.9, "Nd–C": 2.59}, "neighbours": {"Nd1": "4 C (1 at 2.63, 2 at 2.70 and 1 at 2.96 Å), 4 Re (2 at 3.26 and 2 at 3.46 Å) and 8 Nd at 3.43 to 3.88 Å", "Nd2": "5 C (1 at 2.59, 3 at 2.68 and 1 at 2.70 Å), 5 Re at 3.14 to 3.75 Å and 8 Nd at 3.52 to 3.88 Å", "Re": "3 C (1 at 1.90, 1 at 1.97 and 1 at 2.04 Å) and 8 Nd at 3.14 to 3.46 Å [ReC₃ trigonal plane]", "C1": "1 Re at 1.90 Å and 5 Nd (1 at 2.63, 3 at 2.68 and 1 at 2.96 Å)", "C2": "2 Re at 1.97 and 2.04 Å (173° apart) and 4 Nd (1 at 2.59 and 3 at 2.70 Å)"}, "shortest_distances_of_other_pairs_Å": {"Re–Re": 4.0}, "lowest_mixture_of_other_formulas": [{"formula": "Nd3ReC3", "space_group": "Cmcm", "share_of_atoms": 0.869, "formation_energy_eV_per_atom": -0.372, "structure_is_from": "Alexandria"}, {"formula": "NdRe12", "space_group": "I4/mmm", "share_of_atoms": 0.072, "formation_energy_eV_per_atom": -0.008, "structure_is_by_analogy": true}, {"formula": "Nd12Re5C15", "space_group": "P-62m", "share_of_atoms": 0.059, "formation_energy_eV_per_atom": -0.404, "structure_is_from": "the Materials Project"}], "energy_above_that_mixture_meV_per_atom": -55}, "structure": {"cell": {"a": 6.696, "b": 5.358, "c": 10.222}, "sites": [["Nd", "4c", 0.0268, 0.25, 0.2129], ["Nd", "4c", 0.1883, 0.25, 0.5508], ["Re", "4c", 0.2304, 0.25, 0.8568], ["C", "4c", 0.3106, 0.25, 0.035], ["C", "4c", 0.466, 0.25, 0.7418]], "relaxed_in": "r²SCAN", "before_relaxation": {"source": "a calculated one from the Materials Project", "space_group": "Pnma", "cell": {"a": 6.702, "b": 5.361, "c": 10.215}, "sites": [["Nd", "4c", 0.0267, 0.25, 0.213], ["Nd", "4c", 0.1885, 0.25, 0.5508], ["Re", "4c", 0.2304, 0.25, 0.8572], ["C", "4c", 0.3116, 0.25, 0.036], ["C", "4c", 0.4661, 0.25, 0.742]]}}, "notes_on_the_results": {"notes": ["Through its 4 C, Nd1 shares edges with 4 Nd, and corners with 6 Nd (Nd–C–Nd 76 to 167°) and 6 Re. Through its 5 C, Nd2 shares edges with 6 Nd and 2 Re, and corners with 6 Nd (Nd–C–Nd 80 to 173°) and 3 Re. Through its 3 C, Re shares edges with 2 Nd, and corners with 9 Nd and 2 Re (Re–C–Re 173°).", "The relaxed crystal is itself among the listed phases, one from the Materials Project, and the Materials Project or the COD lists a sample in its space group.", "No lower state came from starting with parallel spins."]}, "run_times": {"relaxation_and_ground_state": ["The learned potential PET-OMat, first guess at the structure, which DFT may not use (20 atoms): 12 s on 4 vCPUs (AMD EPYC).", "Our DFT code, r²SCAN single point, 2 runs (20 atoms): 19 s (96 k-points, light settings) and 51 s (36 k-points, spin-polarised) on 4 vCPUs (AMD EPYC).", "Our DFT code, r²SCAN single point, 3 runs (20 atoms): from 14 s (96 k-points, spin-polarised, light settings) to 18 s (240 k-points) on 16 vCPUs (AMD EPYC), summing to 47 s.", "Our DFT code, r²SCAN relaxation (20 atoms, 108 k-points, 6 steps): 15 s on 16 vCPUs (AMD EPYC).", "Our DFT code, r²SCAN single point with band energies (20 atoms, 120 k-points, bands at 137 k-points): 23 s on 16 vCPUs (AMD EPYC)."]}}